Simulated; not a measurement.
{"step": "Si–H → H in one of that atom's back bonds, in a cell of charge +1", "site": "a dangling bond on Si, backed by two O and one Si", "place": "0.9 Å into the amorphous SiO₂ from interface 1, Si(001) under SiO₂", "stack": "SiO₂ on Si(001) (model 2)", "series": ["H that leaves one passivated site, to end in a back bond (at H134, a dangling bond on Si, backed by two O and one Si) in a stack of SiO₂ on Si(001) (model 2), by the charge", "the step X–H → H in one of that atom's back bonds, in a cell of charge +1 (X is the site's own atom), at the dangling bonds in a stack of SiO₂ on Si(001) (model 2)"], "model": "The clean cell has 257 atoms and is 12.2 × 12.2 Å in the plane. It repeats 18 Å of Si and 12 Å of amorphous SiO₂, with no vacuum. In the plane the Si has r²SCAN's lattice constant (a = 5.444 Å). The film is one small, fully bonded network of about 2.2 g/cm³, which stands in for the glass. The channel's atoms with one, two and three bonds to O number 5, 4 and 3 at interface 1, and 3, 4 and 5 at interface 2. The cell is one of 48 networks that were annealed by switching bonds under a model of springs, with six H atoms on chosen sorts of site. The learned potential PET-MAD relaxed the lowest, and r²SCAN chose among eight for a low energy, a clean gap, a small field in the channel and a usual density. The cell was aged until 47 anneals and pushes with PET-MAD proposed nothing that r²SCAN put 0.01 eV lower. r²SCAN then relaxed its atoms and its period. A real interface has many local structures, and this is only one.", "method": "Plane-wave PAW DFT in our DFT code, with waves that fade out about a cutoff of 510 eV and end at 561, the one k-point (¼, ¼, ¼) and 0.01 eV of Gaussian smearing. A model of springs sketched routes for this step, with its possible partners and the sides from which they meet. PET-MAD and another learned potential followed those, and proposed 2 routes. The meta-GGA r²SCAN took a single point at each one's top, and relaxed the ends of each, with all atoms free in a fixed lattice. It ran a climbing-image nudged elastic band of five inner images on 1 of them. That path dipped under an end, so it was run again from the dip. The screened hybrid HSE06 then relaxed that route's ends and band again. The values in the double range-separated hybrid HISS are single points on HSE06's structures. A charge's periodic images are removed by this study's own solution of Komsa and Pasquarello's model for layered dielectrics. A band edge is the bulk's in the same functional, lined up by the potential in its layer. Every functional's start, top and end were solved with a search for lower electronic states. This is one step at one site of one model, and another mechanism can be lower. The energies have no vibrations, tunnelling or temperature.", "known_errors": "Against 10 measured activation energies of H₂'s reaction with dangling bonds and of the H's loss, with zero-point terms, HSE06 was 0.35 eV off on average (16% of their size). That missed our marks, but beat predicting no change between like cases. The others' mean misses were: HISS 0.36 eV (17%), r²SCAN 0.39 eV (18%). At the Si and Ge of a channel, its barriers counted from H₂ in the gas were on average 0.33 eV too low (21%), and its energies to free an H atom 0.48 eV too high (18%). Some of the measured barriers count from H₂ dissolved in the oxide, which could move that first error by 0.1 eV (6%) either way. Those are all in Si, SiGe, SiC or SiO₂, and no other material's, passivant's or step's energy was checked. This stack's HSE06 barrier for holes from Si into amorphous SiO₂, as a mean over its interfaces, is 0.73 eV (16%) under the median of 4 laboratories' measurements. This stack's HSE06 barrier for electrons from the valence edge of Si into amorphous SiO₂, as a mean over its interfaces, is 0.51 eV (12%) under the median of 2 laboratories' measurements. In 162 cases drawn at random, a wider search from another seed found a top over 0.1 eV lower in r²SCAN for 11, by up to 1.05 eV (65% of its barrier). In 124 cases, VASP's r²SCAN barrier on the same structures differed by 0.01 eV on average (0.9%).", "notes": ["In HSE06 and r²SCAN H258 ends on Si126 alone, and not midway in a bond.", "In HSE06 the path passes a well of at least 0.28 eV, so it is more than one step, and only one of its tops was climbed.", "In HSE06, HISS and r²SCAN the start has a hole in the stack's own bands, or on atoms further from the site. Its energy then may depend on this thin cell, so no barrier or reaction energy uses it.", "In HSE06, HISS and r²SCAN the end has a hole in the stack's own bands, or on atoms further from the site. Its energy then may depend on this thin cell, so no barrier or reaction energy uses it."], "conventions": "The reaction energy is the end's less the start's. Each is this route's own local minimum, with the reactants or the products side by side, and their lowest form can lie well under it. Atoms keep their numbers in the clean stack, but for added ones and the site's own H, which follow those, and z runs across the layers. Each near atom is given in one periodic image, so a bond may cross the cell's edge. An IAO charge is an atom's charge in our DFT code's intrinsic atomic orbitals. This thin cell's gap is wider than the bulk's, so it can hold a carrier on atoms that it would leave in a thick layer.", "bonds_in_HSE06": {"broken": ["Si126–Si133", "Si133–H258"], "formed": ["Si126–H258"]}, "eV over the neutral passivated site alone and a hole at the valence edge of Si": {"top": {"HSE06": 2.47, "HISS": 2.36, "r²SCAN": 2.63}}, "paths": {"HSE06": {"distance_along_it_angstrom": [0.0, 1.03, 2.19, 3.05, 4.22, 4.9, 5.96], "uncorrected_energy_eV": [0.0, 0.52, 2.0, 1.58, 1.25, 1.53, 1.23], "lengths_angstrom": {"Si126–Si133": [2.45, 2.65, 3.49, 3.38, 3.4, 3.01, 3.63], "Si126–H258": [3.13, 2.84, 2.31, 1.75, 1.5, 1.64, 1.49], "Si133–H258": [1.48, 1.45, 1.47, 1.64, 2.38, 1.73, 2.56]}}, "r²SCAN": {"distance_along_it_angstrom": [0.0, 0.68, 1.44, 2.15, 2.86, 3.58, 4.24], "uncorrected_energy_eV": [0.0, 0.13, 1.19, 2.14, 1.76, 1.36, 1.29], "lengths_angstrom": {"Si126–Si133": [2.45, 2.5, 2.88, 3.45, 3.45, 3.6, 3.61], "Si126–H258": [3.13, 2.99, 2.65, 2.35, 1.77, 1.51, 1.49], "Si133–H258": [1.48, 1.47, 1.44, 1.47, 1.68, 2.25, 2.54]}}}, "hydrogen's_vibrations_in_r²SCAN": {"moving_atoms_with_all_others_held": ["H258"], "harmonic_modes_per_cm": {"start": [805, 838, 2187], "top": ["718i", 793, 2201], "end": [610, 626, 2111]}, "zero_point_energy_to_add_eV": {"barrier": {"H": -0.052, "D": -0.037}, "reverse_barrier": {"H": -0.022, "D": -0.015}, "reaction_energy": {"H": -0.03, "D": -0.021}}}, "electrons_in_HSE06": {"gap of Si, eV": 1.13, "start": {"iao_charges": {"H258": -0.15, "Si133": 1.18, "Si126": -0.19}, "hirshfeld_spins": {"Si50": 0.01, "Si94": 0.01, "Si114": 0.01, "Si21": 0.01}}, "top": {"iao_charges": {"H258": -0.07, "Si133": 1.49, "Si126": -0.12}, "hirshfeld_spins": {"Si126": 0.43, "Si133": 0.17}, "localised orbitals over the valence edge of Si": [{"eV": 0.42, "spin": "down", "filling": 0.0, "largest_shares": {"Si126": 0.32, "H258": 0.12, "Si133": 0.12}}]}, "end": {"iao_charges": {"H258": -0.08, "Si133": 0.93, "Si126": 0.01}, "hirshfeld_spins": {"Si94": 0.02, "Si114": 0.02, "Si50": 0.01, "Si21": 0.01}}}, "ends_in_HSE06": {"start": [{"atom": "H258", "bonds_angstrom": {"Si133": 1.479}}, {"atom": "Si133", "bonds_angstrom": {"H258": 1.479, "O234": 1.636, "O215": 1.644, "Si126": 2.453}, "bond_angles_degrees": [102.5, 105.6, 106.9, 109.5, 114.8, 116.5]}, {"atom": "Si126", "bonds_angstrom": {"Si146": 2.332, "Si116": 2.398, "Si117": 2.449, "Si133": 2.453}, "bond_angles_degrees": [93.0, 104.3, 106.7, 106.8, 120.6, 121.8]}], "end": [{"atom": "H258", "bonds_angstrom": {"Si126": 1.494}}, {"atom": "Si133", "bonds_angstrom": {"O234": 1.652, "O215": 1.656}, "bond_angles_degrees": [102.1]}, {"atom": "Si126", "bonds_angstrom": {"H258": 1.494, "Si146": 2.328, "Si116": 2.361, "Si117": 2.391}, "bond_angles_degrees": [105.1, 105.9, 107.5, 111.4, 112.2, 114.6]}]}, "near_atoms_in_HSE06_angstrom": {"start": {"H258": [-0.08, -0.16, 1.34], "Si133": [0.13, -0.99, 0.13], "Si126": [-0.41, 0.58, -1.68], "O244": [-0.09, 2.32, 1.02], "O234": [-0.89, -2.25, 0.27], "Si146": [-1.14, 2.23, -0.21], "O215": [1.68, -1.53, 0.19], "O211": [2.79, 0.77, -0.08], "O220": [-2.62, 1.98, 0.4], "Si153": [3.1, -0.75, 0.32], "Si140": [0.97, 3.25, 1.79], "O256": [0.72, -2.74, -2.82], "Si117": [1.33, 1.59, -3.07], "Si9": [-1.76, -3.03, 1.42], "Si116": [-2.29, 0.18, -3.11], "O243": [-3.08, -2.14, 1.76], "O209": [-1.15, 3.64, -0.99], "H141": [0.79, 3.12, 3.24], "Si120": [2.25, -2.28, -3.38], "O246": [-0.83, -3.41, 2.7], "Si115": [-0.79, -3.18, -3.43], "Si107": [1.98, -0.22, -4.53], "Si105": [-1.64, -1.42, -4.72]}, "top, those over 0.1 Å from the start": {"H258": [0.0, 0.0, 0.0], "Si133": [0.4, -1.35, 0.4], "Si126": [-0.55, 0.96, -2.03], "O244": [-0.09, 2.23, 0.94], "O234": [-0.7, -2.45, 0.53], "Si146": [-1.2, 2.31, -0.24], "O215": [1.93, -1.73, 0.46], "O211": [2.73, 0.69, -0.02], "Si153": [3.29, -0.76, 0.39], "O256": [0.69, -2.65, -2.73], "Si117": [1.36, 1.7, -3.21], "Si9": [-1.79, -3.19, 1.56], "Si116": [-2.41, 0.23, -3.23], "O209": [-1.29, 3.8, -0.81], "H141": [0.69, 3.03, 3.21], "O246": [-0.92, -3.59, 2.84]}, "end, those over 0.1 Å from the start": {"H258": [0.04, -0.49, -1.38], "Si133": [0.26, -1.05, 1.11], "Si126": [-0.47, 0.8, -1.93], "O234": [-0.69, -2.33, 0.67], "O215": [1.76, -1.55, 0.63], "Si153": [3.15, -0.75, 0.44], "Si117": [1.35, 1.71, -3.19], "Si9": [-1.78, -3.15, 1.57], "Si116": [-2.38, 0.25, -3.21], "O246": [-0.99, -3.65, 2.89]}}, "run_times": ["r²SCAN relaxation in our DFT code (257 atoms): 65 s on 16 vCPUs (AMD EPYC).", "r²SCAN single point with a search for lower states in our DFT code, 4 runs (257 atoms): 113 to 398 s each on 16 vCPUs (AMD EPYC, Intel Xeon).", "sketches of the reaction's routes from a model of springs: 6 s on 2 vCPUs (AMD EPYC).", "searches for saddles and their ends with a learned potential, and not DFT (257 atoms): 19 s on one shared H100.", "r²SCAN single point in our DFT code, 2 runs (257 atoms): 106 to 129 s each on 16 vCPUs (AMD EPYC, Intel Xeon 6975P-C).", "r²SCAN relaxation of a reaction's end in our DFT code, 6 runs (257 atoms): 108 to 380 s each on 16 vCPUs (AMD EPYC, AMD EPYC 9755, Intel Xeon, Intel Xeon 6975P-C).", "search of the reaction's routes with the learned potential PET-MAD (257 atoms): 599 s on 16 vCPUs (AMD EPYC).", "r²SCAN elastic band in our DFT code, 2 runs (257 atoms): 1,028 to 1,608 s each on 32 vCPUs (AMD EPYC, Intel Xeon).", "HSE06 relaxation in our DFT code (257 atoms): 22 s on one H200.", "HSE06 single point with a search for lower states in our DFT code (257 atoms): 37 s on one H200.", "HSE06 relaxation of a reaction's end in our DFT code, 2 runs (257 atoms): 712 to 1,478 s each on 16 vCPUs (Intel Xeon 6975P-C, Intel Xeon Platinum 8259CL).", "HSE06 elastic band in our DFT code (257 atoms): 10,773 s on 32 vCPUs (Intel Xeon).", "HSE06 single point with a search for lower states in our DFT code, 3 runs (257 atoms): 36 to 42 s each on one H100.", "HISS single point with a search for lower states in our DFT code, 3 runs (257 atoms): 49 to 53 s each on one H100.", "HISS single point with a search for lower states in our DFT code (257 atoms): 46 s on one H200.", "r²SCAN displacements of hydrogen in our DFT code, 3 runs (257 atoms): 334 to 476 s each on 16 vCPUs (AMD EPYC, Intel Xeon)."]}